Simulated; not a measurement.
{"formula": "YIr", "space_group": "Pm-3m", "property": "relaxed structure and ground state", "method": {"name": "r²SCANh", "program": "dft", "in_general": "The crystal is relaxed with density functional theory in a plane-wave PAW code, using r²SCANh, a hybrid of r²SCAN with a tenth of exact exchange, with spin. DFT starts from a learned potential's guess (PET-MAD or PET-OMat) where that lies near the starting structure, and from the starting structure too where the guess goes far. A few collinear magnetic orders are tried wherever a moment survives, and the relaxation keeps the starting symmetry unless such an order lowers it. All this is at 0 K, for perfectly ordered crystals, without zero-point energy, spin–orbit coupling, a Hubbard U or long-range dispersion forces. Here r²SCAN relaxes each crystal first and searches its magnetic orders. r²SCANh then relaxes it again on a coarser k-mesh, and its energy is corrected to the usual mesh by the change that r²SCAN shows between the two. That leaves an error of about 2 meV per atom in an insulator, and up to 20 in a metal. Where both functionals give a crystal no moments and a gap of over 0.15 eV, and r²SCAN shows that the coarser mesh displaces its structure, that is corrected in the same way.", "caveats": ["In a magnetic alloy or element, r²SCANh has several states of the d orbitals, and one of lower symmetry may lie below this one. In our tests in HSE06 one did in four of eight such metals, by 0.04 to 0.21 eV per atom. Opposed spins can themselves lower the symmetry and reach such a state, so the difference between the two orders may be off by as much."]}, "notes": ["In a magnetic alloy or element, r²SCANh has several states of the d orbitals, and one of lower symmetry may lie below this one. In our tests in HSE06 one did in four of eight such metals, by 0.04 to 0.21 eV per atom. Opposed spins can themselves lower the symmetry and reach such a state, so the difference between the two orders may be off by as much.", "r²SCANh began from r²SCAN's result, and ran on a coarser k-mesh. Its energy is corrected to the usual mesh by the change that r²SCAN shows between the two, which in a metal leaves it uncertain by 5 to 20 meV per atom."], "values": {"volume_Å3_per_atom": 19.89, "density_g_per_cm3": 11.74, "formation_energy_eV_per_atom": -0.916, "band_gap_eV": 0.0, "magnetic_order": "antiferromagnetic", "net_spin_moment_μB_per_formula_unit": 0.0, "largest_atomic_spin_moment_μB": 0.35}, "structure": {"cell": {"a": 3.413}, "sites": [["Y", "1a", 0, 0, 0], ["Ir", "1b", 0.5, 0.5, 0.5]], "relaxed_in": "r²SCANh", "starting_structure": "a measured one from the Crystallography Open Database", "before_relaxation": {"space_group": "Pm-3m", "cell": {"a": 3.4}, "sites": [["Y", "1a", 0, 0, 0], ["Ir", "1b", 0.5, 0.5, 0.5]]}}, "measured": ["Measured at an unlisted temperature: a = 3.400 Å (Zeitschrift für Metallkunde 80, 192, 1989; COD 1523282). The relaxed volume is 1.1% larger."], "notes_on_the_results": {"notes": ["Relaxed YIr: space group Pm-3m, 2 atoms in the primitive cell, 19.89 Å³ per atom, 11.74 g/cm³", "Neighbours: Y has 8 Ir at 2.96 Å and 6 Y at 3.41 Å. Ir has 8 Y at 2.96 Å and 6 Ir at 3.41 Å.", "Formation energy: −0.916 eV per atom, from hcp Y (space group P6_3/mmc, ferromagnetic in the lowest state that our search found in r²SCANh, unlike the real metal; the moments lower it by about 75 meV per atom) and fcc Ir (space group Fm-3m).", "Magnetism: antiferromagnetic, with no net moment. Spins are opposed in 1/3 of the Ir–Ir pairs at 3.41 Å and in 2/3 at 4.83 Å. The spins form alternating (100) layers, 3.4 Å apart. The moments within atomic spheres, whose radii are about 0.4 of each atom's shortest bond and so grow with it, are Ir ±0.35 μB. r²SCAN searched the magnetic orders from six collinear starts, and its best with opposed spins was then relaxed in r²SCANh, as were parallel spins. In r²SCANh it lies 10.3 meV per Ir below them, give or take 40 on these k-meshes, which is too little to rank them. In r²SCAN itself, the best order with opposed spins lies 3.1 meV per Ir below parallel spins.", "This order strains the crystal by up to 1.5%, which is averaged out in the structure above.", "r²SCAN had relaxed the crystal to 19.95 Å³ per atom.", "Band gap (r²SCANh): none, so it is a metal."]}, "run_times": {"this_calculation": ["r²SCAN single point, 16 runs: from 4 s (2 atoms, 1,372 k-points, light settings) to 31 s (4 atoms, 2,700 k-points, spin-polarised) on 4 vCPUs, summing to 3.0 min.", "r²SCAN relaxation, 5 runs (spin-polarised): from 10 s (2 atoms, 2,916 k-points, 4 steps) to 30 s (4 atoms, 486 k-points, 8 steps) on 4 vCPUs (Intel Xeon), summing to 88 s.", "r²SCAN relaxation (4 atoms, 2,744 k-points, spin-polarised, 5 steps): 16 s on 16 vCPUs (AMD EPYC).", "r²SCAN single point, 2 runs (spin-polarised, light settings): 9 s (4 atoms, 686 k-points) and 25 s (8 atoms, 432 k-points) on 4 vCPUs (Intel Xeon).", "r²SCANh single point, 2 runs (spin-polarised): 41 s (2 atoms, 1,024 k-points) and 73 s (4 atoms, 512 k-points) on 16 vCPUs (AMD EPYC).", "r²SCANh relaxation, 2 runs (spin-polarised, 4 steps): 88 s (2 atoms, 1,024 k-points) and 7.2 min (4 atoms, 512 k-points) on 16 vCPUs (AMD EPYC).", "Together these used 3.2 vCPU-hours."]}}